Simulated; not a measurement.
{"formula": "HoYCr2O8", "space_group": "F222", "property": "effective masses", "method": {"name": "r²SCAN+U without spin–orbit coupling or phonons, as the bare bands' conductivity masses, averaged over each edge's carriers at 300 K", "program": "Our DFT code and BoltzTraP2 26.3.1"}, "notes": ["A carrier's mass is the harmonic mean over directions.", "The distance to the next band is the least at one k-point, among the states within 0.1 eV of the edge.", "A density-of-states mass is that of one band with both spins which would hold as many carriers.", "Real 4f levels, which are left out, can lie within the gap, and then take the place of a band edge.", "The moments are held in their order, which a real crystal may have lost at 300 K. Another order, even of nearly the same energy, can halve or double a heavy mass.", "These masses can depend strongly on the U, and with the same U two codes differed by a quarter in one of our tests. Real carriers in such a crystal may hop as small polarons, which are left out.", "Coordinates of k are in the reciprocal axes of the conventional cell.", "The remaining notes are on the crystal's structure and ground state.", "Ho is calculated as trivalent, with its 4f electrons held in the core, so their moment and levels are left out. Its PAW file is pslibrary's, regenerated with an added f projector that was set by agreement with VASP.", "r²SCAN+U can choose the wrong magnetic order, or give one to a crystal that really has none.", "With a U, an order of the d orbitals can distort a crystal far more than it really does."], "caution": "Some of these results are doubtful; see the notes after them.", "values": {"electron_mass_mₑ": 4.1, "electron_masses_by_direction_mₑ": {"along a": 2.3, "along c": 6.9, "along b": 7.0}, "electron_density_of_states_mass_mₑ": 5.9, "effective_density_of_conduction_states_at_300_K_per_cm3": 3.6e+20, "conduction_bottom_at": "near k = (0, 0.44, 0)", "distance_to_the_next_conduction_band_of_its_spin_eV": 0.25, "distance_to_the_conduction_bottom_of_the_other_spin_eV": 0.65, "hole_mass_mₑ": 5.5, "hole_masses_by_direction_mₑ": {"along a": 2.9, "along b": 9.9, "along c": 10}, "hole_density_of_states_mass_mₑ": 7.7, "effective_density_of_valence_states_at_300_K_per_cm3": 5.4e+20, "valence_top_at": "near k = (0.44, 0.96, 0)", "distance_to_the_next_valence_band_of_its_spin_eV": 0.0, "distance_to_the_valence_top_of_the_other_spin_eV": 2.09}, "structure": {"cell": {"a": 6.228, "b": 10.021, "c": 10.044}, "sites": [["Ho", "4a", 0, 0, 0], ["Y", "4d", 0.25, 0.25, 0.75], ["Cr", "4b", 0, 0, 0.5], ["Cr", "4c", 0.25, 0.25, 0.25], ["O", "16k", 0.0765, 0.1603, 0.1558], ["O", "16k", 0.1752, 0.0939, 0.5886]], "relaxed_in": "r²SCAN+U (U = 1 eV on Cr)", "starting_structure": "a calculated one from the Alexandria database"}, "ground_state": {"method": "r²SCAN+U", "program": "our DFT code", "energy_above_hull_meV_per_atom": 1, "magnetic_order_without_4f_moments": "ferromagnetic"}, "notes_on_the_results": {"notes": ["HSE06 puts the conduction bottom at Γ, so the electrons' masses may differ from these.", "The gap of these bands, 0.38 eV, is well under HSE06's, 1.97, but HSE06 can overstate the gaps of such compounds, so either may be the nearer.", "The real crystal may be a metal, without these band edges.", "The remaining notes are on the crystal's structure and ground state.", "The crystal's structure is within 0.1 Å of space group I-4m2.", "The crystal's relaxation began in space group I-4m2 with 12 atoms in the primitive cell, and didn't keep that symmetry.", "In our tests on oxides of tetravalent or pentavalent Cr, so narrow a gap in r²SCAN with a U was typically a quarter of HSE06's. So it may be several times too narrow, though the only one that we could set against measurement was too wide."], "on_the_method": {"known_error": "We have no test on magnets or on bands as narrow as its electrons' and holes', whose masses depend strongly on the functional and the U, and whose real carriers often hop as small polarons."}}, "run_times": {"this_property": ["Our DFT code, r²SCAN+U single point with band energies, 5 runs (12 atoms, 256 k-points, spin-polarised): from 10 s (bands at 64 k-points) to 31 s (bands at 294 k-points) on 16 vCPUs (AMD EPYC), summing to 1.9 min.", "Our DFT code, r²SCAN+U single point with band energies (12 atoms, 256 k-points, bands at 2 k-points, spin-polarised): 29 s on 4 vCPUs (AMD EPYC).", "BoltzTraP2, band interpolation and Boltzmann transport (12 atoms, 4 bands, 496 irreducible k-points): 6 s on 4 vCPUs (AMD EPYC).", "Together these used 34 vCPU-minutes."]}}